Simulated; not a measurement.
{"formula": "AlN", "space_group": "P6_3mc", "property": "surface energy and band edges", "of": {"face": "(0 0 0 1)", "terminations": ["Al, with N at 0.61 Å beneath it as cut", "N, with Al at 0.62 Å beneath it as cut"]}, "method": {"name": "r²SCAN on a slab", "program": "dft"}, "notes": ["The cut breaks 12.0 Al–N (1.90 Å) bonds per nm², for the two new faces together.", "The slab's two sides differ, so its energy and stress are their means, and any pair of numbers is in the order of the terminations.", "The slab is bare and stoichiometric. A learned potential (PET-OMat) chose its cut.", "The remaining notes are on the crystal's structure and ground state.", "A crystal with this formula and space group has been made, but this one began from another, predicted structure, and needn't have the same arrangement of atoms.", "The gap in r²SCAN is typically 20 to 30% too narrow, by our tests."], "caution": "Some of these results are doubtful; see the notes after them.", "values": {"mean_surface_energy_J_per_m2": null, "ionisation_energy_eV": null, "electron_affinity_eV": null}, "structure": {"cell": {"a": 3.097, "c": 10.034}, "sites": [["Al", "2a", 0, 0, 0], ["Al", "2b", "1/3", "2/3", 0.2489], ["N", "2a", 0, 0, 0.3105], ["N", "2b", "1/3", "2/3", 0.0605]], "relaxed_in": "r²SCAN", "starting_structure": "a calculated one from the Open Quantum Materials Database", "slab": {"atoms": 24, "thickness_A": 30.1, "surface_cell": {"a": 3.1, "b": 3.1, "gamma": 120.0}}}, "ground_state": {"method": "r²SCAN", "program": "dft", "energy_above_hull_meV_per_atom": 13, "magnetic_order": "none"}, "notes_on_the_results": {"notes": ["As cut, the slab has an electric field inside, from a polar cut or from charge that passes between its sides, and it wasn't relaxed. Another termination of this face needn't have one. Such a field tilts a slab's levels, and makes its energy depend on its thickness. So its figures are unreliable, and none is given as a value.", "The remaining notes are on the crystal's structure and ground state.", "The crystal lies 13 meV per atom above another structure of this formula, a measured one (COD 9008860) in space group P6_3mc too but with its atoms arranged differently."], "on_the_method": {"known_error": "None applies, since it gives no value."}}, "run_times": {"this_property": ["The learned potential PET-OMat, first guess at the structure, which DFT may not use (8 atoms): 13 s on 4 vCPUs (AMD EPYC).", "The learned potential PET-OMat, screening and relaxations of candidate slabs, 4 runs (at most 128 atoms): from 26 s (1 face) to 7.1 min (14 faces) on 16 vCPUs (AMD EPYC), summing to 9.6 min.", "r²SCAN relaxation in a fixed cell, 4 runs (cell with vacuum): from 11 s (32 atoms, 12 k-points, 5 steps) to 27 s (88 atoms, 6 k-points, 4 steps) on 16 vCPUs (AMD EPYC), summing to 72 s.", "r²SCAN single point, 12 runs: from 5 s (8 atoms, 147 k-points) to 2.3 min (8 atoms, 2,808 k-points) on 4 vCPUs, summing to 6.7 min.", "r²SCAN single point, 4 runs (cell with vacuum): from 17 s (24 atoms, 324 k-points) to 1.8 min (48 atoms, 108 k-points) on 16 vCPUs (AMD EPYC), summing to 2.7 min.", "r²SCAN single point with band energies, 2 runs (cell with vacuum): 32 s (48 atoms, 14 k-points, bands at 23 k-points) and 48 s (88 atoms, 8 k-points, bands at 18 k-points) on 16 vCPUs (AMD EPYC).", "r²SCAN single point with band energies, 2 runs (8 atoms, bands at 1 k-point): 4 s (72 k-points) and 5 s (98 k-points) on 4 vCPUs.", "HSE06 single point (8 atoms, 72 k-points): 5 s on 16 vCPUs (AMD EPYC).", "HSE06 single point, 2 runs (cell with vacuum): 2.7 min (32 atoms, 8 k-points) and 5.6 min (56 atoms, 6 k-points) on 16 vCPUs (AMD EPYC).", "Together these used 6.7 vCPU-hours.", "These runs were for 4 cuts of its faces together."]}}